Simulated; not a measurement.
{"formula": "C13H14O2", "space_group": "P2_1", "property": "band gap", "method": {"name": "HSE06, without phonons or spin–orbit coupling, but for the values that name the coupling", "program": "dft", "known_error": ""}, "notes": ["Coordinates of k are in the reciprocal axes of the conventional cell."], "caution": "The crystal's structure or ground state is in some doubt; see the notes after the results.", "structure": {"cell": {"a": 6.063, "b": 11.399, "c": 7.555, "beta": 106.97}, "sites": [["C", "2a", 0.035, 0, 0.3541], ["C", "2a", 0.1105, 0.3487, 0.4687], ["C", "2a", 0.1231, 0.7049, 0.1341], ["C", "2a", 0.1529, 0.4159, 0.6387], ["C", "2a", 0.1685, 0.6489, 0.3053], ["C", "2a", 0.2758, 0.7862, 0.1016], ["C", "2a", 0.3512, 0.4002, 0.7811], ["C", "2a", 0.3708, 0.6732, 0.4426], ["C", "2a", 0.3905, 0.0477, 0.0007], ["C", "2a", 0.391, 0.4721, 0.9559], ["C", "2a", 0.3781, 0.3977, 0.1218], ["C", "2a", 0.4813, 0.8147, 0.2393], ["C", "2a", 0.4753, 0.2541, 0.5922], ["H", "2a", -0.0328, 0.685, 0.0249], ["H", "2a", 0.0245, 0.5911, 0.6609], ["H", "2a", 0.1001, 0.9804, 0.2369], ["H", "2a", 0.0476, 0.5852, 0.3294], ["H", "2a", 0.1783, 0.9929, 0.4803], ["H", "2a", 0.2349, 0.8261, 0.9664], ["H", "2a", 0.2317, -0.0031, 0.9564], ["H", "2a", 0.2061, 0.3606, 0.0982], ["H", "2a", 0.2487, 0.5343, 0.9307], ["H", "2a", 0.3916, 0.1079, 0.8884], ["H", "2a", 0.3866, 0.1008, 0.1203], ["H", "2a", 0.4134, 0.6304, 0.5764], ["H", "2a", 0.4125, 0.4538, 0.2441], ["H", "2a", 0.4965, 0.8267, 0.8461], ["O", "2a", 0.0603, 0.8553, 0.6643], ["O", "2a", 0.2771, 0.271, 0.4533]], "relaxed_in": "r²SCAN+rVV10", "starting_structure": "a measured one from the Crystallography Open Database"}, "values": {"band_gap_eV": 3.73, "gap_type": "direct", "valence_top_at": "zone-boundary point k = (0, 0, 0.5)", "conduction_bottom_at": "zone-boundary point k = (0, 0, 0.5)", "least_direct_gap_eV": 3.73, "band_gap_with_spin_orbit_eV": 3.73}, "ground_state": {"method": "r²SCAN+rVV10", "program": "dft", "energy_above_hull_meV_per_atom": 146, "band_gap_eV": 3.01, "magnetic_order": "none"}, "notes_on_the_results": {"notes": ["Spin–orbit coupling doesn't change the gap in r²SCAN on this structure, and so is taken not to change HSE06's.", "The remaining notes are on the crystal's structure and ground state.", "Its volume ends 9% smaller and its cell's a ends 6% shorter than in the measured structure from which it began. The calculation leaves out thermal and zero-point expansion."]}, "run_times": {"this_property": ["HSE06 single point with band energies (58 atoms, 12 k-points, bands at 6 k-points): 29 s on 16 vCPUs (AMD EPYC).", "r²SCAN single point, 2 runs (58 atoms): 7 s (24 k-points) and 18 s (90 k-points) on 16 vCPUs (AMD EPYC).", "r²SCAN single point with band energies, 2 runs (58 atoms, 24 k-points): 14 s (bands at 32 k-points) and 23 s (bands at 73 k-points) on 16 vCPUs (AMD EPYC).", "r²SCAN+SOC single point with band energies (58 atoms, 24 k-points, with a search for the band edges over many further k-points): 1.7 min on 16 vCPUs (AMD EPYC).", "Together these used 52 vCPU-minutes.", "Of these, the runs added for a study of the band edges with spin–orbit coupling (methods run: r²SCAN, r²SCAN+SOC) used 44 vCPU-minutes.", "A calculation may also rest on runs that weren't added for it."]}}